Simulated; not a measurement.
{"formula": "La4Co2Ni", "space_group": "I-42d", "property": "relaxed structure and formation energy", "method": {"name": "r²SCAN", "program": "dft", "known_error": "On alloys and other crystals with few anions or none in our tests, it missed measured formation enthalpies by 0.05 eV per atom and volumes by 1.5% on average. Its competing phases and elements may have used any of our builds. Put on one zero, their energies agreed within 0.13 meV per atom in nine of ten, but about one magnetic run in fifty ended in another state."}, "notes": ["A learned potential took the relaxation's first steps, and DFT finished it. No distortion of lower symmetry was looked for, except any that an order of spins or orbitals brings, so the crystal may be unstable against one.", "The hull is built from a list of measured and predicted phases of these elements, in the same method. Most of those were relaxed by a learned potential and then loosely by DFT, which in a few left the potential's cell as it was.", "In our tests the cohesive energies of 22 transition metals missed by 0.4 eV per atom on average, and a compound carries its elements' errors in proportion.", "The states at the Fermi level are averaged over about 0.1 eV.", "The formation energy is relative to double hcp La, ferromagnetic fcc Co (lower in r²SCAN than its usual form) and ferromagnetic fcc Ni.", "Our list of phases has no other structure of this formula, so none was compared.", "r²SCAN puts the magnetic metals Cr, Fe and Co too low in energy beside many of their compounds, so one that has been made can seem unstable, most of all where that element is among its competing phases. In our tests, the formation energies of CoSb, Co₂P, Zr₂Co, HfCo₂, FeGe, FeSi and Cr₃Si lay about 0.1 to 0.2 eV per atom above measured ones, but those of Pt's alloys with Cr or Fe (CrPt₃, FePt, FePt₃ and Fe₃Pt) lay about as far below."], "values": {"formation_energy_eV_per_atom": 0.004, "energy_above_hull_meV_per_atom": 134, "cohesive_energy_eV_per_atom": 4.26, "band_gap_eV": 0.0, "states_at_fermi_level_per_eV_per_atom": 0.33, "unenhanced_sommerfeld_coefficient_mJ_per_K2_per_mol_of_atoms": 0.78, "density_g_per_cm3": 7.21, "volume_Å3_per_atom": 24.08, "magnetic_order": "none", "dimensions_of_bonding": 3, "is_polar": false, "nearest_neighbours_Å": {"La–Co": 2.64, "La–Ni": 2.82}, "neighbours": {"La": "4 Co (2 at 2.64 to 2.78 and 2 at 3.33 to 3.45 Å), 2 Ni at 2.82 and 3.36 Å and 7 La at 3.58 to 3.86 Å", "Co": "6 La (2 at 2.64, 2 at 2.78 and 2 at 3.33 Å)", "Ni": "8 La (4 at 2.82 and 4 at 3.36 Å)"}, "lowest_mixture_of_other_formulas": [{"formula": "LaCo", "space_group": "P6_3/mmc", "share_of_atoms": 0.571, "formation_energy_eV_per_atom": -0.07, "structure_is_from": "our own calculations"}, {"formula": "La7Ni3", "space_group": "P6_3mc", "share_of_atoms": 0.357, "formation_energy_eV_per_atom": -0.2, "structure_is_from": "the Materials Project"}, {"formula": "LaNi", "space_group": "Cmcm", "share_of_atoms": 0.071, "formation_energy_eV_per_atom": -0.264, "structure_is_from": "the Materials Project"}], "energy_above_that_mixture_meV_per_atom": 134}, "structure": {"cell": {"a": 8.901, "c": 8.51}, "sites": [["La", "16e", 0.0531, 0.1974, 0.3313], ["Co", "8d", 0.3663, 0.25, 0.125], ["Ni", "4a", 0, 0, 0]], "relaxed_in": "r²SCAN", "before_relaxation": {"source": "a calculated one from the Alexandria database", "space_group": "I-42d", "cell": {"a": 8.884, "c": 8.646}, "sites": [["La", "16e", 0.0547, 0.1945, 0.327], ["Co", "8d", 0.3686, 0.25, 0.125], ["Ni", "4a", 0, 0, 0]]}}, "notes_on_the_results": {"notes": ["The relaxed crystal is itself among the listed phases, one from Alexandria.", "No lower state came from starting with parallel or opposed spins."]}, "run_times": {"relaxation_and_ground_state": ["The learned potential PET-OMat, first guess at the structure, which DFT may not use (14 atoms): 7 s on 4 vCPUs (AMD EPYC).", "r²SCAN single point, 7 runs (14 atoms): from 24 s (96 k-points, light settings) to 85 s (5×5×5 k-mesh, spin-polarised, light settings) on 4 vCPUs, summing to 6.1 min.", "r²SCAN single point, 5 runs (spin-polarised, light settings): from 21 s to 53 s (both of those: 14 atoms, 5×5×5 k-mesh) on 16 vCPUs, summing to 3.4 min.", "r²SCAN relaxation (14 atoms, 5×5×5 k-mesh, 6 steps): 13 s on 16 vCPUs (AMD EPYC).", "r²SCAN single point with band energies (14 atoms, 192 k-points, bands at 95 k-points): 34 s on 16 vCPUs (AMD EPYC).", "Together these used 92 vCPU-minutes."]}}